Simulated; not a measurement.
{"formula": "Zr2TiNi2", "space_group": "Immm", "property": "orbital make-up of the electronic states", "method": {"name": "r²SCAN, with Löwdin's projections of the states", "program": "our DFT code", "known_error": "In our tests on 61 crystals, our DFT code and VASP agreed within 0.05 eV on a centre and 1 point on a share nine times in ten, but another choice of orbitals often changes a share by 10 to 60% of itself, and typically moves a centre by 0.1 eV, or by 0.3 for an early metal's d and 0.7 for a metal's p."}, "notes": ["Our DFT code projects the states on free atoms' orbitals, made orthogonal by Löwdin's method, and our own script averages over energy, so counts and shares are approximate.", "A shell's centre is the mean energy of the middle 80% of its filled states, over all its element's atoms, and its marks are the means around their 10% and 90% points. Its count includes its share of the bonds, so a formally empty shell has one too.", "Energies are from the Fermi level, and states are counted down to −12 eV, or −17 for Zr 4d and Ti 3d. A shell may have gaps between its marks, so its centre is a mean and needn't be a level. Weight in a distant band can pull a mark far out, and the centre too.", "Densities of states are of both spins, and are converged to about 5%, except beside narrow peaks and in dips. Those at the Fermi level are averaged over about 0.1 eV, so beside a steep edge they take in its tail.", "The rest of the states lies in shells that aren't named, such as most elements' outer s, or in no orbital, as between the atoms. Most metals' empty p shells aren't projected on, so their neighbours' counts and shares take in part of that weight."], "structure": {"cell": {"a": 3.823, "b": 5.235, "c": 8.386}, "sites": [["Zr", "4i", 0, 0, 0.2983], ["Ti", "2b", 0, 0.5, 0.5], ["Ni", "4g", 0, 0.2729, 0]], "relaxed_in": "r²SCAN", "starting_structure": "a calculated one from the Alexandria database"}, "values": {"filled_shells": {"Zr 4d": {"electrons_per_atom": 3.1, "centre_eV": -1.81, "lower_mark_eV": -3.9, "upper_mark_eV": -0.2}, "Ti 3d": {"electrons_per_atom": 3.0, "centre_eV": -1.75, "lower_mark_eV": -3.7, "upper_mark_eV": -0.3}, "Ni 3d": {"electrons_per_atom": 8.8, "centre_eV": -2.65, "lower_mark_eV": -3.5, "upper_mark_eV": -1.5}}, "states_at_the_fermi_level_per_eV_per_atom": 1.21, "mean_states_per_eV_per_atom_in_ranges_from_the_fermi_level": {"−1.5 to 0 eV": 0.92, "−0.3 to 0 eV": 1.08, "0 to 0.3 eV": 1.28, "0 to 1.5 eV": 1.08}, "shares_at_the_fermi_level_percent": {"Zr 4d": 47, "Ti 3d": 19, "Ni 3d": 16, "the rest": 18}, "states_at_the_fermi_level_per_eV_per_atom_of_its_element": {"Zr 4d": 1.43, "Ti 3d": 1.14, "Ni 3d": 0.5}}, "ground_state": {"method": "r²SCAN", "program": "our DFT code", "energy_above_hull_meV_per_atom": 63, "magnetic_order": "none"}, "notes_on_the_results": {"notes": ["Within 1.5 eV of the Fermi level the density of states, per eV and atom and averaged over about 0.1 eV, is highest (1.41) at −0.55 eV. It stays above half of that from −0.88 to +1.48 eV. Within 1.5 eV of the Fermi level it is lowest (0.49) at −1.40 eV."]}, "run_times": {"this_property": ["Our DFT code, r²SCAN single point with density of states (5 atoms, 10×10×10 k-mesh, 19×19×19 k-mesh for the density of states): 29 s on 16 vCPUs (Intel Xeon)."]}}